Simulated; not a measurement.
{"formula": "MnTa2S5", "space_group": "Cmcm", "property": "one free layer's structure and bands, and the energy to peel it off the crystal", "method": {"name": "r²SCAN+rVV10", "program": "dft", "known_error": "Layers with moments or a Hubbard U are all but untested against measurement, and in our tests of r²SCAN+rVV10 on others its exfoliation energies lay within the wide scatter of measurements for three crystals and 35% under the one measurement for a fourth, and of gapless layers only graphene has been compared, whose work function it put 0.3 eV too low."}, "notes": ["The layer's values leave out spin–orbit coupling.", "The free layer keeps the order of spins that it has within the crystal, and no other was tried.", "r²SCAN can give a metal moments that the real one lacks, so the layer's may be false, and so may the bands that it has with them.", "The shortest contact between the crystal's layers is S–S.", "The layer was relaxed with about 14 Å of vacuum between its images, keeping its symmetry, and wasn't tested for distortions or unstable vibrations. Its cell is converged to about 0.3% by its stress, with any steps made between relaxations in fixed cells.", "The space group and the ground state are the bulk crystal's, as are the sizes of the errors in the later notes, though their warnings about the method hold for the layer too.", "The remaining notes are on the crystal's structure and ground state.", "r²SCAN+rVV10 can give a metal moments that are too large, or that the real one lacks, and can choose the wrong order."], "caution": "Some of these results are doubtful; see the notes after them.", "values": {"exfoliation_energy_meV_per_Å2": 17.8, "exfoliation_energy_meV_per_atom": 58, "exfoliation_energy_from_a_better_stacking_meV_per_Å2": 18.0, "layer_band_gap_eV": 0.0, "layer_work_function_eV": 5.48, "layer_magnetic_order": "antiferromagnetic", "layer_thickness_between_outermost_nuclei_Å": 4.49, "layer_strain_when_freed_percent": 0.0, "layer_spacing_in_the_crystal_Å": 6.33, "shortest_contact_between_layers_Å": 3.5}, "structure": {"free_layer": {"layer_group_in_its_standard_setting": "pmmn", "cell": {"a": 6.831, "b": 15.209, "gamma": 90.0}, "columns": ["element", "x", "y", "height_Å", "moment_within_its_sphere_μB"], "atoms": [["Mn", 0.375, 0.75, -1.154, 2.98], ["Mn", 0.875, 0.75, -1.154, -2.98], ["Mn", 0.125, 0.25, 1.154, 2.98], ["Mn", 0.625, 0.25, 1.154, -2.98], ["Ta", 0.125, 0.6015, -0.497, 0.01], ["Ta", 0.125, 0.8985, -0.497, 0.01], ["Ta", 0.625, 0.6015, -0.497, -0.01], ["Ta", 0.625, 0.8985, -0.497, -0.01], ["Ta", 0.375, 0.1015, 0.497, 0.01], ["Ta", 0.375, 0.3985, 0.497, 0.01], ["Ta", 0.875, 0.1015, 0.497, -0.01], ["Ta", 0.875, 0.3985, 0.497, -0.01], ["S", 0.375, 0.619, -2.247, 0.0], ["S", 0.375, 0.881, -2.247, 0.0], ["S", 0.875, 0.619, -2.247, 0.0], ["S", 0.875, 0.881, -2.247, 0.0], ["S", 0.125, 0.0585, -1.181, 0.0], ["S", 0.125, 0.4415, -1.181, 0.0], ["S", 0.625, 0.0585, -1.181, 0.0], ["S", 0.625, 0.4415, -1.181, 0.0], ["S", 0.375, 0.25, -0.411, 0.0], ["S", 0.875, 0.25, -0.411, 0.0], ["S", 0.125, 0.75, 0.411, 0.0], ["S", 0.625, 0.75, 0.411, 0.0], ["S", 0.375, 0.5585, 1.181, 0.0], ["S", 0.375, 0.9415, 1.181, 0.0], ["S", 0.875, 0.5585, 1.181, 0.0], ["S", 0.875, 0.9415, 1.181, 0.0], ["S", 0.125, 0.119, 2.247, 0.0], ["S", 0.125, 0.381, 2.247, 0.0], ["S", 0.625, 0.119, 2.247, 0.0], ["S", 0.625, 0.381, 2.247, 0.0]], "relaxed_in": "r²SCAN+rVV10"}, "bulk_crystal": {"cell": {"a": 3.416, "b": 12.658, "c": 15.209}, "sites": [["Mn", "4c", 0, 0.1616, 0.25], ["Ta", "8f", 0, 0.2883, 0.6016], ["S", "4c", 0, 0.7854, 0.25], ["S", "8f", 0, 0.0738, 0.12], ["S", "8f", 0, 0.3437, 0.0578]], "relaxed_in": "r²SCAN+rVV10", "starting_structure": "a guess, made by putting other elements into another crystal's structure, and relaxing or resizing it with learned potentials"}}, "ground_state": {"method": "r²SCAN+rVV10", "program": "dft", "energy_above_hull_meV_per_atom": 132, "magnetic_order": "antiferromagnetic"}, "notes_on_the_results": {"notes": ["By an estimate from runs of rigid layers, the crystal would gain 0.3 meV/Å² by sliding its layers to another stacking.", "The layer's bands touch or nearly do, so in this method any gap is under 0.05 eV.", "The cell given is the layer's magnetic one, with 2 times the area of its chemical cell.", "The remaining notes are on the crystal's structure and ground state.", "Against the structure on which the magnetic orders were first compared, the lowest one's relaxation shifts atoms by up to 0.11 Å.", "The ground state's bands, in r²SCAN+rVV10, touch or overlap only slightly, and that functional can close a real gap."]}, "run_times": {"this_property": ["r²SCAN+rVV10 single point, 47 runs (32 atoms, spin-polarised): from 50 s (32 k-points, cell with vacuum) to 3.9 min (352 k-points) on 16 vCPUs (AMD EPYC), summing to 2.3 h.", "r²SCAN+rVV10 relaxation in a fixed cell, 3 runs (32 atoms, 32 k-points, spin-polarised, cell with vacuum): from 68 s (4 steps) to 2.0 min (5 steps) on 16 vCPUs (AMD EPYC), summing to 4.5 min.", "r²SCAN+rVV10 single point with band energies, 3 runs (32 atoms, 32 k-points, spin-polarised, cell with vacuum): from 65 s (bands at 10 k-points) to 3.2 min (bands at 49 k-points) on 16 vCPUs (AMD EPYC), summing to 7.0 min.", "Together these used 40 vCPU-hours."]}}